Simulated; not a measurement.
{"formula": "GaAsO4", "space_group": "P3_121", "property": "relaxed structure and ground state", "method": {"name": "PBE+D3", "program": "dft", "in_general": "The crystal is relaxed with density functional theory in a plane-wave PAW code, using PBE+D3, with spin. That is PBE, a GGA functional, with the D3(BJ) correction for dispersion forces. DFT starts from a learned potential's guess (PET-MAD or PET-OMat) where that lies near the starting structure, and from the starting structure too where the guess goes far. A few collinear magnetic orders are tried wherever a moment survives, and the relaxation keeps the starting symmetry unless such an order lowers it. All this is at 0 K, for perfectly ordered crystals, without zero-point energy, spin–orbit coupling or a Hubbard U."}, "values": {"volume_Å3_per_atom": 13.89, "density_g_per_cm3": 4.16, "formation_energy_eV_per_atom": -1.49, "band_gap_eV": 3.25, "least_direct_gap_eV": 3.31, "magnetic_order": "none"}, "structure": {"cell": {"a": 5.003, "c": 11.533}, "sites": [["Ga", "3a", 0.4499, 0, "1/3"], ["As", "3b", 0.4478, 0, "5/6"], ["O", "6c", 0.0729, 0.6796, 0.2849], ["O", "6c", 0.0942, 0.701, 0.7964]], "relaxed_in": "PBE+D3", "starting_structure": "a measured one from the Crystallography Open Database", "before_relaxation": {"space_group": "P3_121", "cell": {"a": 4.993, "c": 11.366}, "sites": [["Ga", "3a", 0.4504, 0, "1/3"], ["As", "3b", 0.4499, 0, "5/6"], ["O", "6c", 0.091, 0.6915, 0.2859], ["O", "6c", 0.0955, 0.6965, 0.7912]]}}, "measured": ["Measured at 293 K: a = 4.993 Å and c = 11.366 Å (Revue de Chimie Minerale 20, 338, 1983; COD 1518033). The relaxed volume is 1.9% larger. In the measured cell, the relaxed fractional coordinates put every atom within 0.08 Å of its measured place."], "notes_on_the_results": {"notes": ["Relaxed GaAsO₄: space group P3_121, 18 atoms in the primitive cell, 13.89 Å³ per atom, 4.16 g/cm³", "Neighbours: Ga has 4 O (2 at 1.85 and 2 at 1.86 Å) [GaO₄ tetrahedron, angles 104 to 114°]. As has 4 O (2 at 1.70 and 2 at 1.71 Å) [AsO₄ tetrahedron, angles 106 to 114°]. O1 has 1 As at 1.71 Å and 1 Ga at 1.85 Å (As–O–Ga 128°). O2 has 1 As at 1.70 Å and 1 Ga at 1.86 Å (As–O–Ga 127°).", "Formation energy: −1.490 eV per atom, from α-Ga (space group Cmce), grey As (space group R-3m) and O₂ molecules.", "Magnetism: no moments survive from a start with parallel spins.", "Band gap (PBE+D3): 3.25 eV, indirect, from M to Γ. The least direct gap is 3.31 eV, at Γ."]}, "run_times": {"this_calculation": ["PBE+D3 single point, 2 runs (18 atoms): 10 s (50 k-points, spin-polarised) and 14 s (243 k-points) on 4 vCPUs (AMD EPYC).", "PBE+D3 relaxation (18 atoms, 50 k-points, 6 steps): 12 s on 4 vCPUs (AMD EPYC).", "PBE+D3 single point with band energies, 2 runs (18 atoms, 50 k-points): 11 s (bands at 27 k-points) and 15 s (bands at 52 k-points) on 4 vCPUs (AMD EPYC).", "s-dftd3, D3 dispersion energies at several volumes (18 atoms): 2 s on 4 vCPUs (Intel Xeon).", "Together these used 4.3 vCPU-minutes."]}}